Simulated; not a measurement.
{"formula": "Tb3MnB7", "space_group": "Cmcm", "property": "plasma frequency and Fermi velocity", "method": {"name": "r²SCAN", "program": "Our DFT code and BoltzTraP2 26.3.1", "known_error": "In our tests on 28 metals, its plasma frequencies missed the measured ones by 13% in the median and were mostly too high, most of all in the magnets Fe and FeSn, at 1.7 and 2.6 times the measured."}, "notes": ["BoltzTraP2 interpolated the bands from 1332 irreducible k-points. The sums over the Fermi surface are at 300 K, without spin–orbit coupling. The plasma frequency is Drude's, unscreened. All electrons are taken to have one mean free path λ, which isn't calculated. Correlations that make electrons heavier are left out.", "These are the figures of the magnetic order that is given, and can change much with that order.", "The remaining notes are on the crystal's structure and ground state.", "Tb is calculated as trivalent, with its 4f electrons held in the core, so their moment and levels are left out. Its PAW file is pslibrary's, regenerated with an added f projector that was set by agreement with VASP.", "r²SCAN can give a metal moments that are too large, or that the real one lacks, and can choose the wrong order."], "caution": "The crystal's structure or ground state is in some doubt; see the notes after the results.", "structure": {"cell": {"a": 3.429, "b": 15.842, "c": 9.376}, "sites": [["Tb", "4c", 0, 0.2436, 0.25], ["Tb", "8f", 0, 0.1053, 0.5605], ["Mn", "4c", 0, 0.0547, 0.25], ["B", "4c", 0, 0.4608, 0.25], ["B", "8f", 0, 0.2725, 0.5333], ["B", "8f", 0, 0.3691, 0.6522], ["B", "8f", 0, 0.478, 0.5982]], "relaxed_in": "r²SCAN", "starting_structure": "a calculated one from the Materials Project"}, "values": {"plasma_frequency_eV": 1.48, "rms_fermi_velocity_1e5_m_per_s": 2.2, "resistivity_times_mean_free_path_1e-16_ohm_m2": 56.3, "lowest_plasma_frequency_eV": 1.18, "highest_plasma_frequency_eV": 1.65, "resistivity_times_mean_free_path_along_best_axis_1e-16_ohm_m2": 45.0, "resistivity_times_mean_free_path_along_worst_axis_1e-16_ohm_m2": 96.2}, "ground_state": {"method": "r²SCAN", "program": "our DFT code", "energy_above_hull_meV_per_atom": 0, "magnetic_order_without_4f_moments": "antiferromagnetic", "kind_of_order_is_decided_in_this_method": false}, "notes_on_the_results": {"notes": ["The plasma frequency is 1.65 eV along a, 1.55 along c and 1.18 along b, with a root mean square of 1.48. On their own k-mesh, these sums have 0.20 states per eV and atom at the Fermi level.", "The resistivity times λ is 45.0 × 10⁻¹⁶ Ω m² along c, 48.4 along a and 96.2 along b, with a harmonic mean of 56.3.", "The remaining notes are on the crystal's structure and ground state.", "The magnetic order is undecided, since the lowest states are too close to rank with confidence."]}, "run_times": {"this_property": ["Our DFT code, r²SCAN single point with band energies, 13 runs (44 atoms, 168 k-points, spin-polarised): from 97 s (bands at 84 k-points) to 4.0 min (bands at 320 k-points) on 16 vCPUs (AMD EPYC), summing to 37 min.", "BoltzTraP2, band interpolation and Boltzmann transport, 5 runs (44 atoms, 20 bands): from 3 s (46 irreducible k-points) to 11 s (1,332 irreducible k-points) on 4 vCPUs (AMD EPYC), summing to 25 s.", "Together these used 10 vCPU-hours."]}}